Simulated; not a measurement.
{"formula": "Pd14ZnAs", "space_group": "Amm2", "property": "relaxed structure and formation energy", "method": {"name": "r²SCAN", "program": "dft", "known_error": "On alloys and other crystals with few anions or none in our tests, it missed measured formation enthalpies by 0.05 eV per atom and volumes by 1.5% on average. Its competing phases and elements may have used any of our builds. Put on one zero, their energies agreed within 0.13 meV per atom in nine of ten, but about one magnetic run in fifty ended in another state."}, "notes": ["The hull is built from a list of measured and predicted phases of these elements, in the same method. Most of those were relaxed by a learned potential and then loosely by DFT, which in a few left the potential's cell as it was.", "In our tests the cohesive energies of 22 transition metals missed by 0.4 eV per atom on average, and a compound carries its elements' errors in proportion.", "The states at the Fermi level are averaged over about 0.1 eV.", "A label such as Pd1 counts that element's sites, in the structure's order.", "The formation energy is relative to fcc Pd (ferromagnetic in r²SCAN, unlike the real metal; the moments lower that metal by about 10 meV per Pd atom), hcp Zn and black As (not its usual form).", "Our list of phases has no other structure of this formula, so none was compared."], "values": {"formation_energy_eV_per_atom": -0.133, "energy_above_hull_meV_per_atom": 63, "cohesive_energy_eV_per_atom": 3.99, "band_gap_eV": 0.0, "states_at_fermi_level_per_eV_per_atom": 1.03, "unenhanced_sommerfeld_coefficient_mJ_per_K2_per_mol_of_atoms": 2.44, "density_g_per_cm3": 11.35, "volume_Å3_per_atom": 14.91, "magnetic_order": "none", "dimensions_of_bonding": 3, "is_polar": true, "nearest_neighbours_Å": {"Pd–As": 2.54, "Pd–Zn": 2.57, "Pd–Pd": 2.68}, "neighbours": {"Pd1 and Pd2": "12 Pd at 2.68 to 2.89 Å [anticuboctahedron]", "Pd3": "11 Pd at 2.68 to 2.90 Å and 1 As at 2.98 Å", "Pd4": "11 Pd at 2.70 to 2.90 Å and 1 Zn at 2.94 Å [cuboctahedron]", "Pd5": "12 Pd at 2.68 to 2.95 Å [anticuboctahedron]", "Pd6": "2 As at 2.58 and 2.87 Å, 2 Zn at 2.66 and 2.78 Å and 8 Pd at 2.71 to 2.93 Å", "Pd7": "1 As at 2.54 Å, 1 Zn at 2.57 Å and 10 Pd at 2.71 to 2.98 Å", "Zn": "10 Pd at 2.57 to 2.94 Å and 2 As at 2.90 Å", "As": "10 Pd at 2.54 to 2.98 Å and 2 Zn at 2.90 Å"}, "lowest_mixture_of_other_formulas": [{"formula": "Pd8Zn", "space_group": "I4/mmm", "share_of_atoms": 0.562, "formation_energy_eV_per_atom": -0.166, "structure_is_from": "OQMD"}, {"formula": "Pd5As", "space_group": "C2/m", "share_of_atoms": 0.375, "formation_energy_eV_per_atom": -0.273, "structure_is_from": "the Materials Project"}, {"formula": "Pd", "share_of_atoms": 0.062}], "energy_above_that_mixture_meV_per_atom": 63}, "structure": {"cell": {"a": 8.934, "b": 5.788, "c": 9.225}, "sites": [["Pd", "2a", 0, 0, 0], ["Pd", "2a", 0, 0, 0.4931], ["Pd", "4c", 0.2435, 0, 0.6806], ["Pd", "4c", 0.2468, 0, 0.1908], ["Pd", "4d", 0, 0.2471, 0.7501], ["Pd", "4e", 0.5, 0.2471, 0.6536], ["Pd", "8f", 0.2691, 0.2425, 0.9352], ["Zn", "2b", 0.5, 0, 0.3949], ["As", "2b", 0.5, 0, 0.8865]], "relaxed_in": "r²SCAN", "before_relaxation": {"source": "a calculated one from the Alexandria database", "space_group": "Amm2", "cell": {"a": 9.042, "b": 5.801, "c": 9.351}, "sites": [["Pd", "2a", 0, 0, 0], ["Pd", "2a", 0, 0, 0.4941], ["Pd", "4c", 0.2437, 0, 0.6789], ["Pd", "4c", 0.2471, 0, 0.1875], ["Pd", "4d", 0, 0.2479, 0.7503], ["Pd", "4e", 0.5, 0.2469, 0.647], ["Pd", "8f", 0.2677, 0.2437, 0.9328], ["Zn", "2b", 0.5, 0, 0.3882], ["As", "2b", 0.5, 0, 0.8834]]}}, "notes_on_the_results": {"notes": ["DFT reaches this structure both by itself and after a learned potential has taken the relaxation's first steps. No distortion of lower symmetry was looked for, except any that an order of spins or orbitals brings, so the crystal may be unstable against one.", "No lower state came from starting with parallel or opposed spins."]}, "run_times": {"relaxation_and_ground_state": ["The learned potential PET-MAD, first guess at the structure, which DFT may not use (16 atoms): 18 s on 4 vCPUs (AMD EPYC).", "r²SCAN single point, 3 runs (16 atoms): from 22 s (144 k-points, light settings) to 51 s (48 k-points, spin-polarised) on 4 vCPUs (Intel Xeon), summing to 1.9 min.", "r²SCAN single point, 22 runs (16 atoms): from 21 s (144 k-points, spin-polarised, light settings) to 64 s (1,008 k-points) on 16 vCPUs (Intel Xeon), summing to 12 min.", "r²SCAN relaxation, 2 runs (16 atoms): 16 s (75 k-points, 4 steps) and 43 s (180 k-points, 6 steps) on 16 vCPUs (Intel Xeon).", "r²SCAN single point with band energies (16 atoms, 180 k-points, bands at 188 k-points): 2.4 min on 16 vCPUs (Intel Xeon).", "Together these used 4.4 vCPU-hours."]}}